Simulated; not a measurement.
{"formula": "Pb3O2(OH)Cl", "space_group": "Pmc2_1", "property": "Bader charges", "method": {"name": "r²SCAN+rVV10, with Bader's analysis of the density", "program": "our DFT code", "known_error": "In our tests on over 100 crystals, our DFT code's and VASP's mean charges of an element differed by 0.01 e in the median, and by about 0.3 e at most, in perchlorates, where our DFT code's match a calculation with all the electrons."}, "notes": ["Sites are numbered by element in the order of the structure's list, and are given only where an element's atoms differ by 0.05 e or more.", "A Bader charge is not an oxidation state: in a salt it's usually smaller, and in an alloy it also counts how the atoms share the space.", "Our own script averages the atoms' charges, and gives any maximum of the density on a bond between two like atoms of a non-metal or metalloid to those atoms.", "The values leave out spin–orbit coupling.", "The remaining notes are on the crystal's structure and ground state.", "The gap in r²SCAN+rVV10 is typically 20 to 30% too narrow, by our tests.", "With spin–orbit coupling a gap in r²SCAN+rVV10 is usually too narrow, so it needn't be nearer the real one than the gap without."], "caution": "The crystal's structure or ground state is in some doubt; see the notes after the results.", "structure": {"cell": {"a": 5.791, "b": 6.87, "c": 15.079}, "sites": [["Pb", "2a", 0, 0.0354, 0], ["Pb", "2a", 0, 0.1255, 0.273], ["Pb", "2a", 0, 0.4296, 0.61], ["Pb", "2b", 0.5, 0.0854, 0.6407], ["Pb", "2b", 0.5, 0.2105, 0.8737], ["Pb", "2b", 0.5, 0.2949, 0.4278], ["O", "2a", 0, 0.2002, 0.7248], ["O", "2b", 0.5, 0.1646, 0.0289], ["O", "4c", 0.248, 0.0415, 0.3783], ["O", "4c", 0.2506, 0.2157, 0.5489], ["H", "2a", 0, 0.2797, 0.7785], ["H", "2b", 0.5, 0.2831, 0.0643], ["Cl", "2a", 0, 0.4716, 0.8959], ["Cl", "2b", 0.5, 0.4545, 0.1988]], "relaxed_in": "r²SCAN+rVV10", "starting_structure": "a measured one from the Crystallography Open Database"}, "values": {"mean_charges_e": {"Pb": 1.3, "O": -1.24, "H": 0.57, "Cl": -0.77}, "charges_of_unlike_sites_e": {"Pb1": 1.31, "Pb2": 1.28, "Pb3": 1.32, "Pb4": 1.27, "Pb5": 1.31, "Pb6": 1.34}, "mean_basin_volumes_Å3": {"Pb": 24.6, "O": 14.3, "H": 2.4, "Cl": 30.8}}, "ground_state": {"method": "r²SCAN+rVV10", "program": "our DFT code", "energy_above_hull_meV_per_atom": 0, "magnetic_order": "none"}, "notes_on_the_results": {"notes": ["The remaining notes are on the crystal's structure and ground state.", "The ground state's band edges weren't searched for again with spin–orbit coupling, so its gap with that may be too wide."]}, "run_times": {"this_property": ["Our DFT code, r²SCAN+rVV10 single point with Bader charges (32 atoms, 72 k-points): 39 s on 16 vCPUs (AMD EPYC)."]}}